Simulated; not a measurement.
{"formula": "Mn2Fe3Ge", "space_group": "I4_1/amd", "property": "magnetic moments under pressure", "method": {"name": "r²SCAN, from cells of slightly less and more volume with the shape and atoms relaxed, at 0 K", "program": "dft", "known_error": "In our tests of r²SCAN on three strongly magnetic metals, the net moment's fall with pressure was within 12% of the measured one in two of them, but three times too small in YFe₂, and in 29 crystals whose d ln m/d ln V was 1 or more, another meta-GGA found no magnetic order in half, and typically differed by a factor of two in the rest."}, "notes": ["r²SCAN can give V, Cr or Mn moments that are too large, or that the real metal lacks, and may then make it far too soft. In one test, on ten metals in which a third or more of the atoms were of those elements and had at least 1 μB, three bulk moduli were 24 to 43% below the measured ones, and the rest within 18%.", "The remaining notes are on the crystal's structure and ground state.", "r²SCAN puts the magnetic metals Cr, Fe and Co too low in energy beside many of their compounds, so one that has been made can seem unstable, most of all where that element is among its competing phases.", "r²SCAN can give a metal moments that are too large, or that the real one lacks, and can choose the wrong order.", "r²SCAN's large moments on Mn made several metals' volumes over 5% too large in our tests."], "caution": "The crystal's structure or ground state is in some doubt; see the notes after the results.", "structure": {"origin_choice": 2, "cell": {"a": 3.636, "c": 22.447}, "sites": [["Mn", "8e", 0, 0.25, 0.209], ["Fe", "4a", 0, 0.75, 0.125], ["Fe", "8e", 0, 0.25, 0.0432], ["Ge", "4b", 0, 0.25, 0.375]], "relaxed_in": "r²SCAN", "starting_structure": "a calculated one from the Alexandria database"}, "values": {"log_moment_slope_with_log_volume": 0.91, "hydrostatic_bulk_modulus_GPa": 134}, "ground_state": {"method": "r²SCAN", "program": "dft", "energy_above_hull_meV_per_atom": 85, "magnetic_order": "antiferromagnetic"}, "notes_on_the_results": {"notes": ["With 2% less and more volume (steps of 0.02 in ln V), and the shape and atoms relaxed, in the same magnetic order, the pressure changes by +2.82 and −2.54 GPa, which is a bulk modulus of 134 GPa. Each 1% of volume changes a by 0.26% and c by 0.49%.", "The integral of the spin density's size, which is 2.43 μB per atom, changes by −1.82% when squeezed and by +1.81% when stretched, so d ln m/d ln V is 0.91.", "The remaining notes are on the crystal's structure and ground state.", "The crystal's relaxation moved far from the starting structure."]}, "run_times": {"this_property": ["r²SCAN relaxation in a fixed cell, 7 runs (12 atoms, 675 k-points, spin-polarised): from 30 s (1 step) to 57 s (4 steps) on 16 vCPUs (AMD EPYC), summing to 4.7 min."]}}